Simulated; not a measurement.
{"formula": "ScNb6Sn6", "space_group": "P6/mmm", "property": "relaxed structure and formation energy", "method": {"name": "r²SCAN", "program": "dft", "known_error": "On alloys and other crystals with few anions or none in our tests, it missed measured formation enthalpies by 0.05 eV per atom and volumes by 1.5% on average. Its competing phases and elements may have used any of our builds. Put on one zero, their energies agreed within 0.13 meV per atom in nine of ten, but about one magnetic run in fifty ended in another state."}, "notes": ["A learned potential took the relaxation's first steps, and DFT finished it. No distortion of lower symmetry was looked for, except any that an order of spins or orbitals brings, so the crystal may be unstable against one.", "The values with spin–orbit coupling rest on a further run, with no atom moved. All the others leave it out.", "The hull is built from a list of measured and predicted phases of these elements, in the same method. Most of those were relaxed by a learned potential and then loosely by DFT, which in a few left the potential's cell as it was.", "In our tests the cohesive energies of 22 transition metals missed by 0.4 eV per atom on average, and a compound carries its elements' errors in proportion.", "The states at the Fermi level are averaged over about 0.1 eV.", "A label such as Sn1 counts that element's sites, in the structure's order.", "Our list of phases has no other structure of this formula, so none was compared.", "r²SCAN puts grey tin, the reference for Sn, about 0.1 eV per atom too far below white tin, the metal (against the real difference in Mehl et al., arXiv:2010.07168). So a metal's formation energy can be about 0.1 eV too high for each Sn atom, as our fit to measured intermetallics also finds, with a wide scatter. That changes its energy above the hull only where elemental Sn is a competing phase."], "values": {"formation_energy_eV_per_atom": -0.305, "energy_above_hull_meV_per_atom": 0, "cohesive_energy_eV_per_atom": 5.09, "band_gap_eV": 0.0, "states_at_fermi_level_per_eV_per_atom": 0.2, "unenhanced_sommerfeld_coefficient_mJ_per_K2_per_mol_of_atoms": 0.47, "density_g_per_cm3": 7.92, "volume_Å3_per_atom": 21.2, "magnetic_order": "none", "formation_energy_with_spin_orbit_eV_per_atom": -0.306, "band_gap_with_spin_orbit_eV": 0.0, "states_at_fermi_level_with_spin_orbit_per_eV_per_atom": 0.2, "dimensions_of_bonding": 3, "is_polar": false, "nearest_neighbours_Å": {"Nb–Nb": 2.88, "Nb–Sn": 2.91, "Sc–Sn": 3.0}, "neighbours": {"Sc": "8 Sn (2 at 3.00 and 6 at 3.32 Å)", "Nb": "4 Nb at 2.88 Å and 6 Sn (2 at 2.91, 2 at 2.93 and 2 at 2.94 Å)", "Sn1": "6 Nb at 2.91 Å, 3 Sc at 3.32 Å and 3 Sn at 3.32 Å", "Sn2": "6 Nb at 2.93 Å and 3 Sn at 3.32 Å", "Sn3": "6 Nb at 2.94 Å, 1 Sc at 3.00 Å and 1 Sn at 3.62 Å"}, "shortest_distances_of_other_pairs_Å": {"Sc–Nb": 3.74}, "lowest_mixture_of_other_formulas": [{"formula": "ScNb6Sn5", "space_group": "R-3m", "share_of_atoms": 0.923, "formation_energy_eV_per_atom": -0.31, "structure_is_by_analogy": true}, {"formula": "Sn", "share_of_atoms": 0.077}], "energy_above_that_mixture_meV_per_atom": -19}, "structure": {"cell": {"a": 5.754, "c": 9.614}, "sites": [["Sc", "1a", 0, 0, 0], ["Nb", "6i", 0.5, 0, 0.2487], ["Sn", "2c", "1/3", "2/3", 0], ["Sn", "2d", "1/3", "2/3", 0.5], ["Sn", "2e", 0, 0, 0.3118]], "relaxed_in": "r²SCAN", "before_relaxation": {"source": "a guess, made by putting other elements into another crystal's structure, and relaxing or resizing it with learned potentials", "space_group": "P6/mmm", "cell": {"a": 5.752, "c": 9.653}, "sites": [["Sc", "1a", 0, 0, 0], ["Nb", "6i", 0.5, 0, 0.2487], ["Sn", "2c", "1/3", "2/3", 0], ["Sn", "2d", "1/3", "2/3", 0.5], ["Sn", "2e", 0, 0, 0.3128]]}}, "notes_on_the_results": {"notes": ["The formation energy is relative to hcp Sc (ferromagnetic in r²SCAN, unlike the real metal; the moments lower that metal by about 40 meV per Sc atom), bcc Nb and grey Sn.", "The relaxed crystal is itself among the listed phases, one built by analogy with a form of YNb₆Sn₆.", "No lower state came from starting with parallel spins."]}, "run_times": {"relaxation_and_ground_state": ["The learned potential PET-MAD, first guess at the structure, which DFT may not use (13 atoms): 7 s on 4 vCPUs (AMD EPYC).", "r²SCAN single point, 5 runs (13 atoms): from 10 s (48 k-points, spin-polarised) to 22 s (144 k-points, spin-polarised, light settings) on 4 vCPUs (AMD EPYC), summing to 78 s.", "r²SCAN relaxation (13 atoms, 196 k-points, 4 steps): 12 s on 16 vCPUs (AMD EPYC).", "r²SCAN single point with band energies (13 atoms, 196 k-points, bands at 90 k-points): 13 s on 16 vCPUs (AMD EPYC).", "r²SCAN single point with density of states (13 atoms, 75 k-points, 600-point k-mesh for the density of states): 21 s on 4 vCPUs (AMD EPYC).", "r²SCAN+SOC single point with density of states (13 atoms, 75 k-points, 600-point k-mesh for the density of states): 19 s on 16 vCPUs (AMD EPYC).", "Together these used 19 vCPU-minutes."]}}